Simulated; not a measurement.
{"formula": "RbKSiSe3", "space_group": "C2/m", "property": "orbital make-up of the electronic states", "method": {"name": "r²SCAN+rVV10, with Löwdin's projections of the states", "program": "our DFT code", "known_error": "In our tests on 61 crystals, our DFT code and VASP agreed within 0.05 eV on a centre and 1 point on a share nine times in ten, but another choice of orbitals often changes a share by 10 to 60% of itself, and typically moves a centre by 0.1 eV, or by 0.3 for an early metal's d and 0.7 for a metal's p."}, "notes": ["Our DFT code projects the states on free atoms' orbitals, made orthogonal by Löwdin's method, and our own script averages over energy, so counts and shares are approximate.", "A shell's centre is the mean energy of the middle 80% of its filled states, over all its element's atoms, and its marks are the means around their 10% and 90% points. Its count includes its share of the bonds, so a formally empty shell has one too.", "Energies are from the valence-band top, and states are counted down to −17 eV. A shell may have gaps between its marks, so its centre is a mean and needn't be a level. Weight in a distant band can pull a mark far out, and the centre too.", "The shares of the highest filled and the lowest empty state are means over any states that are degenerate with them. Those within 0.3 eV can differ, since a flatter band nearby can outweigh that state.", "These states are calculated without spin–orbit coupling, which would split Rb 4p and Se 4p.", "The remaining notes are on the crystal's structure and ground state.", "The gap in r²SCAN+rVV10 is typically 20 to 30% too narrow, by our tests."], "caution": "Some of these results are doubtful; see the notes after them.", "structure": {"cell": {"a": 13.546, "b": 6.979, "c": 9.805, "beta": 125.83}, "sites": [["Rb", "4i", 0.1954, 0, 0.8186], ["K", "4i", 0.4152, 0, 0.6324], ["Si", "4i", 0.121, 0, 0.1864], ["Se", "4g", 0, 0.2483, 0], ["Se", "4i", 0.1164, 0, 0.4083], ["Se", "4i", 0.303, 0, 0.2348]], "relaxed_in": "r²SCAN+rVV10", "starting_structure": "a calculated one from the Open Quantum Materials Database"}, "values": {"filled_shells": {"Rb 4p": {"electrons_per_atom": 6.0, "centre_eV": -10.32, "lower_mark_eV": -10.4, "upper_mark_eV": -10.2}, "K 3p": {"electrons_per_atom": 6.0, "centre_eV": -13.18, "lower_mark_eV": -13.3, "upper_mark_eV": -12.9}, "Si 3p": {"electrons_per_atom": 2.3, "centre_eV": null, "lower_mark_eV": null, "upper_mark_eV": -2.4}, "Se 4p": {"electrons_per_atom": 4.8, "centre_eV": -1.62, "lower_mark_eV": -4.8, "upper_mark_eV": -0.3}}, "shares_within_0.3_eV_of_the_valence_band_top_percent": {"Se 4p": 98, "the rest": 2}, "shares_within_0.3_eV_of_the_conduction_band_bottom_percent": {"Se 4p": 33, "Si 3p": 16, "the rest": 51}, "shares_of_the_highest_filled_state_percent": {"Se 4p": 99, "the rest": 1}, "shares_of_the_lowest_empty_state_percent": {"Se 4p": 30, "Si 3p": 16, "the rest": 55}}, "ground_state": {"method": "r²SCAN+rVV10", "program": "our DFT code", "energy_above_hull_meV_per_atom": 0, "magnetic_order": "none"}, "notes_on_the_results": {"notes": ["Part of Si 3p lies far down, among the s bands, which pull its lower mark down to −12.5 eV, and can pull its centre too, which comes out at −5.60 eV, so neither is given as a value.", "The highest energy at which Rb 4p holds most of the states is −10.20 eV, and the next band begins 3.30 eV above that. The highest energy at which K 3p holds most of the states is −13.10 eV, and the next band begins 0.35 eV above that.", "The rest of the states lies in shells that aren't named, such as most elements' outer s, or in no orbital, as between the atoms. At the conduction-band bottom it is so large that the named shells are a poor description. Most metals' empty p shells aren't projected on, so their neighbours' counts and shares take in part of that weight."]}, "run_times": {"this_property": ["Our DFT code, r²SCAN+rVV10 single point with density of states (12 atoms, 5×5×5 k-mesh, 10×10×10 k-mesh for the density of states): 73 s on 16 vCPUs (Intel Xeon)."]}}